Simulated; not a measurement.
{"material": "amorphous Si₆₀C₄₀ at 2.417 g/cm³", "nominal_atomic_percent": {"C": 40.0, "Si": 60.0}, "how_its_cells_were_made": "Learned potentials (NEPs) cooled 6 melts of about 100 atoms (starting temperature 3200 to 3600 K) at 7.2 to 500 K/ps, at the stated density. Of several coolings of each, the amorphous one of lowest energy was annealed by the learned potential PET-MAD. The amorphous ones were 1 from NEP89 and 5 from the NEP fitted to PBEsol. VASP, in r²SCAN+rVV10 without spin, then relaxed each glass's atoms at 0 K. Springs hindered gas molecules from forming while it was hot. The density is an input. So fast a quench leaves far more dangling bonds than a real film has, and the composition may really crystallise or unmix.", "cell": "Number 6 of 6. One cell's values scatter about the glass's.", "atoms_in_the_cell": {"C": 40, "Si": 60}, "structure": {"method": "A learned potential's quench, last relaxed in r²SCAN+rVV10 by our DFT code.", "cubic_cell_side_angstrom": 11.416, "positions_angstrom": {"C": [[10.65, 4.78, 9.11], [2.18, 4.71, 1.13], [2.45, 4.74, 4.1], [1.85, 7.42, 2.39], [6.52, 1.72, 6.82], [5.17, 4.25, 11.33], [6.18, 4.49, 8.22], [3.71, 6.98, 11.05], [6.95, 7.07, 0.91], [1.01, 2.43, 2.77], [8.14, 2.6, 4.48], [2.13, 1.8, 0.13], [5.59, 7.06, 6.37], [1.49, 6.9, 8.47], [0.37, 5.56, 6.03], [6.95, 2.41, 9.67], [4.7, 6.43, 3.47], [10.97, 3.49, 0.33], [5.64, 11.24, 8.72], [8.18, 4.76, 10.9], [2.55, 7.39, 5.6], [11.31, 2.02, 5.78], [4.2, 8.52, 8.28], [2.96, 2.03, 5.09], [7.82, 11.33, 11.02], [2.17, 4.38, 9.92], [5.42, 9.51, 10.97], [4.03, 2.35, 8.96], [6.67, 7.14, 9.62], [3.27, 4.74, 7.04], [0.96, 9.62, 7.16], [4.99, 1.02, 0.0], [5.33, 4.09, 5.2], [9.04, 3.32, 7.39], [4.41, 3.15, 2.57], [7.13, 4.82, 2.53], [11.4, 6.34, 11.26], [11.12, 5.26, 2.9], [7.24, 2.31, 1.34], [2.75, 10.96, 9.64]], "Si": [[10.34, 6.65, 6.22], [7.3, 2.99, 7.94], [2.65, 3.47, 8.33], [10.15, 2.07, 10.85], [7.32, 9.72, 10.4], [6.39, 2.5, 5.13], [4.46, 1.72, 3.83], [0.67, 4.92, 4.45], [1.15, 2.06, 4.56], [6.41, 0.78, 10.16], [0.12, 8.18, 7.99], [3.54, 10.15, 4.92], [3.29, 0.57, 6.27], [3.39, 1.19, 10.39], [7.02, 10.13, 8.05], [5.53, 7.63, 11.14], [10.52, 7.89, 10.62], [10.43, 2.96, 8.66], [5.35, 2.64, 1.01], [0.81, 5.61, 9.61], [10.72, 3.48, 2.19], [1.94, 6.08, 6.81], [2.62, 3.73, 2.56], [1.85, 9.67, 10.75], [3.45, 5.11, 11.23], [9.41, 2.3, 5.81], [5.27, 10.84, 0.96], [1.41, 3.46, 11.37], [9.34, 5.21, 7.81], [11.18, 9.65, 0.69], [8.21, 3.21, 2.75], [5.41, 3.48, 9.61], [10.11, 4.94, 10.9], [8.11, 7.69, 10.9], [1.7, 11.16, 7.87], [6.8, 5.19, 0.68], [9.57, 0.02, 0.32], [4.41, 10.06, 9.38], [5.17, 5.17, 6.79], [6.02, 7.95, 8.02], [0.88, 5.98, 1.53], [1.86, 1.1, 1.73], [3.7, 11.15, 2.74], [7.52, 0.4, 1.44], [10.02, 6.78, 3.53], [0.37, 8.53, 3.06], [0.75, 1.98, 7.52], [7.97, 0.53, 6.78], [8.02, 2.87, 11.07], [5.39, 4.68, 3.38], [7.64, 6.68, 2.73], [6.0, 7.07, 4.5], [1.51, 9.05, 5.46], [2.94, 6.58, 3.89], [2.86, 7.76, 9.43], [4.95, 1.18, 7.69], [4.03, 8.24, 6.35], [2.78, 8.1, 0.88], [7.45, 5.51, 9.2], [3.43, 3.84, 5.41]]}}, "density": {"method": "It's an input.", "g_per_cm3": 2.42}, "pressure": {"method": "The static pressure at that density, in r²SCAN+rVV10 by our DFT code.", "known_error": "It was within 1.5 GPa of VASP's in 19 films. It depends on the quench, and isn't a prediction of a deposited film's stress.", "gpa": -4.6}, "thermal_conductivity": {"method": "Calculated by the harmonic theory of Allen and Feldman, in r²SCAN+rVV10 without spin, by our plane-wave PAW DFT code. That relaxed the cell's atoms again at its volume, to 0.003 eV/Å, and found its force constants by perturbation theory, at 500 eV and the k-point (¼, ¼, ¼). They were interpolated to 4×4×4 wavevectors, with the long-ranged forces of the Born charges. A mode's diffusivity sums its couplings to the others by the heat flux, and we gave that sum's delta function a Gaussian's standard deviation of 1.5 meV, which is four spacings of the lower half of the modes. The modes have Bose–Einstein statistics, and the structure is frozen at every temperature. Anharmonicity, the long free paths of sound waves, any electrons' heat and a film's interfaces are left out.", "known_error": "It failed its check, and can read far too low. For 17 films of silicon nitride, silicon and carbon at room temperature, it gave a median 0.7 of the measured value, and 0.4 to 1.0 for eight in ten. It told them apart no better than one constant does. Hydrogenated silicon came out at a third of the measured value, and a bulk diamond-like carbon at under a tenth. Three carbon films read 0.8 to 1.5 at room temperature, and 0.4 to 0.9 at 100 K.", "cautions": ["Some of these results are doubtful; see the notes after them."], "at_300_k_w_per_m_k": 0.901, "along_x_y_and_z_at_300_k_w_per_m_k": [0.871, 0.806, 1.03], "by_temperature_w_per_m_k": {"100 K": 0.394, "150 K": 0.602, "200 K": 0.743, "250 K": 0.837, "300 K": 0.901, "400 K": 0.979, "500 K": 1.02, "600 K": 1.05}, "notes_on_the_results": {"cautions": ["In this cell, halving or doubling the Gaussian changes the value at 100 K by 17%."]}}, "dielectric_response": {"method": "Perturbation theory in r²SCAN+rVV10 by our DFT code, on a shifted 2×2×2 mesh, with the ions' part from the harmonic modes at Γ. One soft mode can dominate that part in a cell.", "known_error": "These weren't checked against measurements, and defect levels in a quenched cell's gap can inflate them. In 16 cells the electronic constant was a median 7% above that of a method in VASP, and the static one 11%.", "electronic_dielectric_constant": 10.8, "static_dielectric_constant": 14.1, "mean_born_charges_e": {"C": -2.88, "Si": 1.92}}, "notes_on_the_results": {"remarks": ["The cells that count have small voids, as 2% of their volume lies over 2.5 Å from any atom."]}, "run_times": ["r²SCAN+rVV10 relaxation, perturbation theory with a field and Allen–Feldman sums in our DFT code (100 atoms): 699 s on 16 vCPUs (AMD EPYC)."]}